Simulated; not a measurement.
{"formula": "Pd2Pt9Sb", "space_group": "P4/mmm", "property": "optical response and colour of a metal", "method": {"name": "r²SCAN", "program": "dft", "known_error": "In our tests on 21 metals, its reflectance near 633 nm missed the measured one by 4 percentage points in the median, but by 19 to 28 in copper, TiN and AuAl₂, and in an earlier test by 38 in VN."}, "notes": ["The spectrum is that of independent particles, without local fields or spin–orbit coupling. The free electrons' damping isn't calculated, but taken as 0.1 eV. The transitions between bands are smeared by 0.1 eV, and their lifetimes, which would smooth peaks and dips, are left out.", "A reflectance is a flat surface's at normal incidence, and the colour is that of its mirror reflection in daylight. They and ε are means over polarisations. The film is free-standing and has that mean ε, and the sunlight is AM1.5G. The sphere is far smaller than the wavelength, and a value for a range is a mean over photon energy.", "The lowest plasmon is taken as the first energy at which ε₁ rises through zero with an ε₂ under 2, or under 5 if that zero is sharp."], "structure": {"cell": {"a": 3.995, "c": 11.739}, "sites": [["Pd", "2g", 0, 0, 0.3378], ["Pt", "1c", 0.5, 0.5, 0], ["Pt", "2e", 0, 0.5, 0.5], ["Pt", "2h", 0.5, 0.5, 0.3359], ["Pt", "4i", 0, 0.5, 0.1706], ["Sb", "1a", 0, 0, 0]], "relaxed_in": "r²SCAN", "starting_structure": "a calculated one from the Alexandria database"}, "values": {"unscreened_plasma_energy_of_free_electrons_eV": 3.76, "least_unscreened_plasma_energy_over_polarisations_eV": 2.86, "polarisation_of_plasmon_and_onset": "across c", "lowest_plasmon_eV": null, "interband_onset_eV": null, "reflectance_percent": {"450 nm": 63, "550 nm": 67, "633 nm": 70, "650 nm": 71}, "permittivity_at_633_nm": {"ε1": -15, "ε2": 23}, "interband_ε2": {"0.5 eV": 142, "0.75 eV": 101, "1 eV": 71, "1.25 eV": 52, "1.5 eV": 35, "2 eV": 22, "3 eV": 13, "5 eV": 5.6}, "plasmonic_quality_−ε1/ε2_at_633_nm": 0.65, "colour_CIELAB": {"L*": 85, "a*": 1, "b*": 3, "C*": 4}, "sunlight_absorbed_by_an_opaque_piece_percent": 28, "daylight_through_a_10_nm_film_percent": 19, "width_of_hyperbolic_range_eV": 0.0, "absorption_of_a_small_sphere_in_water_um2_per_um3": {"400 to 700 nm": 13, "700 to 1350 nm": 2.7}, "mean_interband_ε2_from_800_to_2500_nm": 75}, "ground_state": {"method": "r²SCAN", "program": "dft", "energy_above_hull_meV_per_atom": 52, "magnetic_order": "none"}, "notes_on_the_results": {"notes": ["The free electrons' plasma energy is 3.76 eV (4.1 across c and 2.9 along c). The plasmon is given for light polarised across c, where the crystal conducts best. That polarisation's ε₁ first rises through zero at 5.80 eV, but with an ε₂ of 5.0 that is too damped to count as a plasmon. That polarisation has no plasmon up to 24 eV.", "Up to 8 eV, the mean ε₂ of the transitions between bands has a local peak of 6.2 at 6.8 eV. For light polarised across c, the ε₂ of the transitions between bands is already over 1 at 0.3 eV, the lowest energy that is looked at, so no onset is given.", "At 633 nm, depending on the polarisation, it reflects 69% across c and 73% along c, a contrast of 4 points.", "The absorption of a small sphere of it in water has no strong, clear peak between 0.5 and 5 eV, but rises to 88 μm² per μm³ by 5 eV. The sphere's plasmon needs ε₁ near −3.5 and a small ε₂."]}, "run_times": {"this_property": ["r²SCAN single point with independent-particle optics (12 atoms, 324 k-points, 162-point k-mesh for the optics, 220 bands, k·p interpolation between the k-points): 5.0 min on 4 vCPUs (Intel Xeon)."]}}